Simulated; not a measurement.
{"formula": "Sr8ZnGa2", "space_group": "C2/m", "property": "orbital make-up of the electronic states", "method": {"name": "r²SCAN, with Löwdin's projections of the states", "program": "our DFT code", "known_error": "In our tests on 61 crystals, our DFT code and VASP agreed within 0.05 eV on a centre and 1 point on a share nine times in ten, but another choice of orbitals often changes a share by 10 to 60% of itself, and typically moves a centre by 0.1 eV, or by 0.3 for an early metal's d and 0.7 for a metal's p."}, "notes": ["Our DFT code projects the states on free atoms' orbitals, made orthogonal by Löwdin's method, and our own script averages over energy, so counts and shares are approximate."], "caution": "The crystal's structure or ground state is in some doubt; see the notes after the results.", "structure": {"cell": {"a": 20.401, "b": 5.59, "c": 7.883, "beta": 107.63}, "sites": [["Sr", "4i", 0.0968, 0, 0.4454], ["Sr", "4i", 0.17, 0, 0.9643], ["Sr", "4i", 0.293, 0, 0.6804], ["Sr", "4i", 0.4638, 0, 0.2043], ["Zn", "2a", 0, 0, 0], ["Ga", "4i", 0.3151, 0, 0.2927]], "relaxed_in": "r²SCAN", "starting_structure": "a calculated one from the Alexandria database"}, "values": {"filled_shells": null, "shares_at_the_fermi_level_percent": null}, "ground_state": {"method": "r²SCAN", "program": "our DFT code", "energy_above_hull_meV_per_atom": 28, "magnetic_order": "ferromagnetic", "kind_of_order_is_decided_in_this_method": false}, "notes_on_the_results": {"notes": ["A run for this analysis departs from the ground state's: a moment differs by 0.38 μB. So one of the two isn't converged, or they are in different states. For that reason its figures, which follow, don't count as the crystal's values. Filled states per atom, of the shells that this analysis covers, with their centre, and in brackets their mean energies around the 10% and the 90% mark: Zn 3d, 10.0 electrons at −7.03 eV (−7.08 to −7.00); Ga 4s, 1.7 electrons at −5.58 eV (−5.89 to −3.52); Ga 4p, 3.7 electrons at −0.90 eV (−1.99 to −0.28). Energies are from the Fermi level, and states are counted down to −17 eV. A shell may have gaps between its marks, and a little weight in a distant band can pull either one far out.", "A run for this analysis departs from the ground state's: a moment differs by 0.38 μB. So one of the two isn't converged, or they are in different states. For that reason its figures, which follow, don't count as the crystal's values. States at the Fermi level, per eV and per atom of each element: Sr 4d 0.454, Zn 3d 0.006, Ga 4s 0.013 and Ga 4p 0.389. So the states there are 66% Sr 4d, 14% Ga 4p and 20% in other orbitals. The d shell of Sr is wide enough to take in part of its neighbours' states, so its share can be too high. All the states, of both spins, per eV and atom: 0.504 at the Fermi level. Below it they average 0.676 over 0.3 eV and 0.738 over 1.5 eV, and above it 0.693 and 0.909. Within 1.5 eV of the Fermi level, and averaged over about 0.1 eV, that density is highest (1.45) at −0.50 eV, and stays above half of that from −0.72 to −0.18 eV. It is lowest (0.29) at −1.40 eV.", "The remaining notes are on the crystal's structure and ground state.", "The magnetic order is undecided, since a rougher run with opposed spins, which are slight within the atomic spheres, ended near or below parallel spins and wasn't followed up. DFT often gives a metal weak moments that the real one lacks, so this one's may not be real."]}, "run_times": {"this_property": ["Our DFT code, r²SCAN single point with density of states, 8 runs (11 atoms, 1,296-point k-mesh for the density of states, spin-polarised): from 5.6 min (245 k-points) to 17 min (700 k-points) on 16 vCPUs, summing to 73 min.", "Of these, the runs added for the analysis of the shells (methods run: r²SCAN) used 8.8 vCPU-hours.", "Of these, the runs added for the analysis of the Fermi level (methods run: r²SCAN) used 11 vCPU-hours.", "A calculation may also rest on runs that weren't added for it."]}}